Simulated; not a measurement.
{"formula": "LaAu3Bi", "space_group": "Cmcm", "property": "electric field gradients and quadrupole couplings", "method": {"name": "r²SCAN", "program": "dft", "known_error": "These runs use's own PAW data, which differ from the ground state's."}, "notes": ["Spin–orbit coupling is left out, which can move the gradients at and beside Au and Bi. In our tests it moved some heavy elements' by next to nothing, and Bi's in Bi₂Se₃ by over half."], "caution": "Some of these results are doubtful; see the notes after them.", "values": {"sites": {"La": {"Vzz_1e21_V_per_m2": 2.33, "asymmetry": 0.89, "isotope": "139La", "quadrupole_coupling_size_MHz": 11.6, "highest_NQR_line_MHz": 2.28}, "Au1": {"Vzz_1e21_V_per_m2": 27.3, "asymmetry": 0.45, "isotope": "197Au", "quadrupole_coupling_size_MHz": 361, "highest_NQR_line_MHz": 186}, "Au2": {"Vzz_1e21_V_per_m2": 43.4, "asymmetry": 0.46, "isotope": "197Au", "quadrupole_coupling_size_MHz": 574, "highest_NQR_line_MHz": 297}, "Au3": {"Vzz_1e21_V_per_m2": 16.3, "asymmetry": 0.67, "isotope": "197Au", "quadrupole_coupling_size_MHz": 215, "highest_NQR_line_MHz": 115}, "Bi": {"Vzz_1e21_V_per_m2": 24.9, "asymmetry": 0.83, "Vzz_axis": "along a", "isotope": "209Bi", "quadrupole_coupling_size_MHz": 254, "highest_NQR_line_MHz": 39.9}}}, "structure": {"cell": {"a": 3.819, "b": 27.69, "c": 4.612}, "sites": [["La", "4c", 0, 0.0773, 0.25], ["Au", "4c", 0, 0.3764, 0.25], ["Au", "4c", 0, 0.4742, 0.25], ["Au", "4c", 0, 0.6826, 0.25], ["Bi", "4c", 0, 0.7931, 0.25]], "relaxed_in": "r²SCAN", "starting_structure": "a calculated one from the Alexandria database"}, "ground_state": {"method": "r²SCAN", "program": "dft", "energy_above_hull_meV_per_atom": 101, "magnetic_order": "none"}, "notes_on_the_results": {"notes": ["The gradients are for atoms at rest. Vzz is the tensor's principal value of largest size. A coupling is the size of eQVzz/h, for the isotope's tabulated quadrupole moment Q (Stone, IAEA, INDC(NDS)-0833, 2021, and for Bi arXiv:2503.19488). A site's number counts its element's sites in the structure's order.", "By Löwdin's projections in the DFT code, Bi's p orbital along the axis of Vzz holds 1.01 electrons, and the two across it 1.16 each on average. These counts move charge from anions to cations, so they compare only between sites with like neighbours, and to about 0.03 electron. In our tests an imbalance of under 0.2 electron followed the gradient poorly.", "The gradient at Au1, Au2 and Au3 is less sure than the known error says. Those of linear gold(I) were 11 to 38% too small, and those of square-planar gold(III) up to 1.9 mm/s off, most of all where the measured one is near zero.", "At La, Au1, Au2 and Au3, a coarser mesh of k-points may change the gradient by up to a quarter, or by 0.04 × 10²¹ V/m² where it is small.", "Where the asymmetry is near 1, Vzz's sign and axis say little."]}, "run_times": {"this_property": ["r²SCAN single point with electric field gradients (10 atoms, 2,250 k-points): 2.7 min on 16 vCPUs (Intel Xeon).", "r²SCAN single point with electric field gradients on a coarser k-mesh as a check (10 atoms, 880 k-points): 63 s on 4 vCPUs (Intel Xeon).", "r²SCAN single point (10 atoms, 495 k-points): 19 s on 16 vCPUs (AMD EPYC).", "Together these used 53 vCPU-minutes."]}}